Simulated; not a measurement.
{"guest": "Hf", "face": "Pd(111)", "about": "Hf in place of Pd, from the face inwards. That bears on whether it gathers at the face of a growing film of Pd, or is buried in it.", "method": "Plane-wave PAW DFT in VASP 6.6.1, with its usual datasets at 450 eV. rev-vdW-DF2 made the structures, from the proposals of the learned potential PET-MAD. RPBE, BEEF-vdW and r²SCAN+rVV10 are single points on those, with all lengths scaled to each one's own lattice. The face is an ideal one, in a small cell with no other defect, and energies are electronic unless they say otherwise. The slab is Pd54, 11.3 Å thick with its lowest 18 atoms held, in a cell of 0.60 nm² by 24.8 Å. Its k-mesh is 3×3 for structures and 4×4 shifted for energies, which are extrapolated from a Gaussian smearing of 0.2 eV, and have a dipole correction. The slab's runs have no spin, and each state was tested for a magnet from one start in rev-vdW-DF2. Against rev-vdW-DF2's, lengths are +1.8% in RPBE, +1.8% in BEEF-vdW, -0.3% in r²SCAN+rVV10. The guest is counted from solid Hf, and the atom that it replaces from solid Pd.", "search": "One Pd atom was replaced in each of 3 of its planes. At each site, PET-MAD relaxed 32 starts up to 1.5 Å off the site, and DFT the lowest one or two that stayed within 2.4 Å of it and left the other atoms on theirs. Any structure in which whole planes of the film had slid was set aside, even if lower, since these values are for the unfaulted film. The guest may be lower between the atoms, on top of the face, or where a neighbour has filled the site, none of which is sought here, and nor is any barrier.", "known_errors": ["Our check against measurements, mostly quoted ones, had only lone atoms in pure metals, with no halogen and only two on a lattice site. It added the interstitials' zero-point energies. For the deepest H's energy against the enthalpy of solution in the bulk, in 14 cases (H), rev-vdW-DF2 was off by a mean 0.11 eV (24% of their mean size), and by 21% in the changes between them, which met our mark. The first figure is 42% in RPBE, 52% in BEEF-vdW and 23% in r²SCAN+rVV10. For the face's state against the deepest, beside the enthalpy of segregation, in 15 cases (C, S, Si and H), rev-vdW-DF2 was off by a mean 0.29 eV (23% of their mean size), and by 56% in the changes between them, which missed our mark. The first figure is 25% in RPBE, 25% in BEEF-vdW and 30% in r²SCAN+rVV10. Those on a lattice site were off by 0.70 eV (50%) and 0.75 eV (79%), against measurements that we had marked beforehand as weak.", "In random samples, the differences between a case's states and tops moved by a mean 0.01 eV (1% of their mean size) and at most 0.10 eV, in 174 cases, with two more k-points each way in rev-vdW-DF2. Lone atoms' formation energies then moved by a mean 0.01 eV (1% of their mean size) and at most 0.14 eV, in 171 cases. The Bader charges' grid wasn't tested.", "Our DFT code, a second code with its own datasets, differed on the energies between states and tops by a mean 0.02 eV (1% of their mean size) and at most 0.14 eV, in 122 cases, and in r²SCAN+rVV10 by a mean 0.02 eV (1% of their mean size) and at most 0.15 eV, in 122 cases. It didn't repeat the formation energies.", "On lattice sites, a larger slab moved those differences in rev-vdW-DF2 by a mean 0.11 eV (13% of their mean size) and at most 0.53 eV, in 18 cases, and the formation energies by a mean 0.09 eV (5% of their mean size) and at most 0.59 eV, in 20 cases.", "Between the atoms, a larger slab moved those differences in rev-vdW-DF2 by a mean 0.08 eV (4% of their mean size) and at most 0.37 eV, in 9 cases, and the formation energies by a mean 0.05 eV (4% of their mean size) and at most 0.20 eV, in 9 cases.", "With three times the starts, on the same potential, 1 of 119 states and 1 of 15 tops were new or over 0.05 eV lower."], "sites": [{"site_under_the_outermost_atoms_Å": 0.0, "the_guest_lies": "in the site", "formation_energy_eV": {"rev-vdW-DF2": -3.59, "RPBE": -3.37, "BEEF-vdW": -3.36, "r²SCAN+rVV10": -3.72, "range": "0.36 eV, 10% of their mean size", "signs": "agree"}, "energy_over_that_at_4.5_Å_eV": {"rev-vdW-DF2": 0.62, "RPBE": 0.7, "BEEF-vdW": 0.72, "r²SCAN+rVV10": 0.64, "range": "0.10 eV, 15% of their mean size", "signs": "agree"}, "in_rev-vdW-DF2": {"move_off_the_site_Å": 0.1, "height_over_the_clean_face's_outermost_atoms_Å": -0.1, "nearest_neighbours_Å": {"Pd": [2.66, 2.67, 2.67, 2.74, 2.74, 2.74, 2.74, 2.75, 2.75]}, "bader_charge_e": 1.63, "largest_move_of_a_film_atom_Å": 0.05, "it_and_its_neighbours_Å": "Hf 0.00 0.00 -0.10; Pd 1.38 0.80 -2.23; Pd -1.39 0.80 -2.23; Pd 0.00 -1.60 -2.23; Pd 2.74 0.00 0.04; Pd 1.37 -2.37 0.04; Pd 1.37 2.38 0.04; Pd -1.37 -2.37 0.04; Pd -1.37 2.38 0.04; Pd -2.74 0.00 0.04"}}, {"site_under_the_outermost_atoms_Å": 2.3, "the_guest_lies": "in the site", "formation_energy_eV": {"rev-vdW-DF2": -4.54, "RPBE": -4.38, "BEEF-vdW": -4.37, "r²SCAN+rVV10": -4.7, "range": "0.33 eV, 7% of their mean size", "signs": "agree"}, "energy_over_that_at_4.5_Å_eV": {"rev-vdW-DF2": -0.33, "RPBE": -0.31, "BEEF-vdW": -0.29, "r²SCAN+rVV10": -0.34, "range": "0.05 eV, 16% of their mean size", "signs": "agree"}, "in_rev-vdW-DF2": {"move_off_the_site_Å": 0.11, "height_over_the_clean_face's_outermost_atoms_Å": -2.15, "nearest_neighbours_Å": {"Pd": [2.73, 2.73, 2.73, 2.75, 2.75, 2.75, 2.75, 2.75, 2.75, 2.82, 2.82, 2.82]}, "bader_charge_e": 1.73, "largest_move_of_a_film_atom_Å": 0.06, "it_and_its_neighbours_Å": "Hf 0.00 0.00 -2.15; Pd -1.38 -0.80 0.06; Pd 1.38 -0.80 0.06; Pd 0.00 1.60 0.06; Pd -2.75 0.00 -2.24; Pd -1.37 -2.38 -2.24; Pd 1.38 -2.38 -2.24; Pd -1.37 2.38 -2.24; Pd 2.75 0.00 -2.24; Pd 1.37 2.38 -2.24; Pd -1.37 0.79 -4.48; Pd 1.37 0.79 -4.48; Pd 0.00 -1.59 -4.48"}}, {"site_under_the_outermost_atoms_Å": 4.5, "the_guest_lies": "in the site", "formation_energy_eV": {"rev-vdW-DF2": -4.21, "RPBE": -4.07, "BEEF-vdW": -4.08, "r²SCAN+rVV10": -4.36, "range": "0.29 eV, 7% of their mean size", "signs": "agree"}, "in_rev-vdW-DF2": {"move_off_the_site_Å": 0.04, "height_over_the_clean_face's_outermost_atoms_Å": -4.47, "nearest_neighbours_Å": {"Pd": [2.75, 2.75, 2.75, 2.75, 2.75, 2.75, 2.75, 2.75, 2.75, 2.77, 2.77, 2.77]}, "bader_charge_e": 1.71, "largest_move_of_a_film_atom_Å": 0.06, "it_and_its_neighbours_Å": "Hf 0.00 0.00 -4.47; Pd 1.38 -0.80 -2.24; Pd -1.38 -0.80 -2.24; Pd 0.00 1.60 -2.24; Pd 1.38 -2.38 -4.49; Pd -1.38 -2.38 -4.49; Pd 2.75 0.00 -4.49; Pd -2.75 0.00 -4.49; Pd 1.38 2.38 -4.49; Pd -1.38 2.38 -4.49; Pd -1.38 0.79 -6.74; Pd 0.00 -1.59 -6.74; Pd 1.38 0.79 -6.74"}}], "run_times": ["rev-vdW-DF2 single points on a crystal at several volumes in VASP, 2 runs (1 to 2 atoms): 280 to 374 s each on 16 vCPUs (AMD EPYC, Intel Xeon).", "RPBE single points on a crystal at several volumes in VASP, 2 runs (1 to 2 atoms): 25 to 37 s each on 16 vCPUs (AMD EPYC).", "BEEF-vdW single points on a crystal at several volumes in VASP, 2 runs (1 to 2 atoms): 225 to 448 s each on 16 vCPUs (AMD EPYC, Intel Xeon).", "r²SCAN+rVV10 single points on a crystal at several volumes in VASP, 2 runs (1 to 2 atoms): 84 to 334 s each on 16 vCPUs (AMD EPYC, Intel Xeon).", "a search with the learned potential PET-MAD, 4 runs (54 atoms): 36 to 62 s each on 16 vCPUs (AMD EPYC).", "rev-vdW-DF2 relaxation of a slab in VASP, with the learned potential PET-MAD choosing the steps, 5 runs (54 atoms): 638 to 834 s each on 16 vCPUs (AMD EPYC).", "rev-vdW-DF2 single point on a slab in VASP, with Bader's charges by critic2, 4 runs (54 atoms): 460 to 737 s each on 16 vCPUs (AMD EPYC).", "RPBE, BEEF-vdW and r²SCAN+rVV10 single points on a slab in VASP, 4 runs (54 atoms): 1,892 to 4,106 s each on 16 vCPUs (AMD EPYC).", "rev-vdW-DF2 test for spin in VASP, 4 runs (54 atoms): 1,369 to 2,643 s each on 16 vCPUs (AMD EPYC, Intel Xeon)."]}